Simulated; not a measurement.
{"formula": "RbTlS4", "space_group": "P1", "property": "relaxed structure and formation energy", "method": {"name": "r²SCAN+rVV10", "program": "our DFT code", "known_error": "On compounds with a large volume per atom in our tests, it missed measured formation enthalpies by 0.06 eV per atom and volumes by 1.7% on average. Its competing phases and elements may have used any of our builds. Put on one zero, their energies agreed within 0.13 meV per atom in nine of ten, but about one magnetic run in fifty ended in another state."}, "notes": ["A learned potential took the relaxation's first steps, and DFT finished it. No distortion of lower symmetry was looked for, except any that an order of spins or orbitals brings, so the crystal may be unstable against one.", "The values with spin–orbit coupling rest on a further run, with no atom moved. All the others leave it out. In our tests on six compounds, our DFT code and VASP differed by 0.01 eV per atom on average in the coupling's effect on the formation energy.", "The hull is built from a list of measured and predicted phases of these elements, in the same method. Most of those were relaxed by a learned potential and then loosely by DFT, which in a few left the potential's cell as it was.", "Without spin–orbit coupling, which lowers free atoms of Tl, Pb, Bi and Po, the cohesive energy is too high.", "A label such as S1 counts that element's sites, in the structure's order.", "The formation energy is relative to bcc Rb, hcp Tl and orthorhombic S₈.", "Our list of phases has no other structure of this formula, so none was compared.", "The gap in r²SCAN+rVV10 is typically 20 to 30% too narrow, by our tests.", "With spin–orbit coupling a gap in r²SCAN+rVV10 is usually too narrow, so it needn't be nearer the real one than the gap without."], "values": {"formation_energy_eV_per_atom": -0.51, "energy_above_hull_meV_per_atom": 33, "cohesive_energy_eV_per_atom": 3.09, "band_gap_eV": 1.85, "gap_is_direct": false, "least_direct_gap_eV": 2.02, "density_g_per_cm3": 4.07, "volume_Å3_per_atom": 28.43, "magnetic_order": "none", "formation_energy_with_spin_orbit_eV_per_atom": -0.49, "band_gap_with_spin_orbit_eV": 1.67, "least_direct_gap_with_spin_orbit_eV": 1.85, "dimensions_of_bonding": 3, "is_polar": true, "nearest_neighbours_Å": {"S–S": 2.05, "Tl–S": 2.89, "Rb–S": 3.3}, "neighbours": {"Rb": "9 S at 3.30 to 3.72 Å [2 more S at 4.37 to 4.45 Å]", "Tl": "4 S at 2.89 to 3.36 Å [TlS₄, with angles of 65 to 144°; 2 more S at 3.52 to 3.56 Å]", "S1": "2 S at 2.05 and 2.08 Å (111° apart), 1 Tl at 3.17 Å and 1 Rb at 3.40 Å", "S2": "2 S at 2.07 and 2.08 Å (110° apart) and 3 Rb (1 at 3.30, 1 at 3.60 and 1 at 3.72 Å)", "S3": "1 S at 2.07 Å, 1 Tl at 2.98 Å (S–S–Tl 103°) and 3 Rb (1 at 3.34, 1 at 3.39 and 1 at 3.49 Å)", "S4": "1 S at 2.05 Å, 2 Tl at 2.89 and 3.36 Å and 2 Rb at 3.49 and 3.57 Å"}, "shortest_distances_of_other_pairs_Å": {"Rb–Tl": 3.84}, "lowest_mixture_of_other_formulas": [{"formula": "Rb2S5", "space_group": "P2_12_12_1", "share_of_atoms": 0.583, "formation_energy_eV_per_atom": -0.74, "structure_is_from": "the Materials Project"}, {"formula": "TlS", "space_group": "I4/mcm", "share_of_atoms": 0.222, "formation_energy_eV_per_atom": -0.329, "structure_is_from": "the Materials Project"}, {"formula": "Tl2S5", "space_group": "P2_12_12_1", "share_of_atoms": 0.194, "formation_energy_eV_per_atom": -0.2, "structure_is_from": "the Materials Project"}], "energy_above_that_mixture_meV_per_atom": 33}, "structure": {"cell": {"a": 5.078, "b": 5.203, "c": 6.648, "alpha": 84.3, "beta": 82.47, "gamma": 79.26}, "sites": [["Rb", "1a", 0, 0, 0], ["Tl", "1a", 0.1638, 0.3723, 0.426], ["S", "1a", 0.4666, 0.7496, 0.6213], ["S", "1a", 0.4981, 0.4451, 0.8491], ["S", "1a", 0.5657, 0.5825, 0.1158], ["S", "1a", 0.8315, 0.8651, 0.5332]], "relaxed_in": "r²SCAN+rVV10", "before_relaxation": {"source": "a calculated one from the Alexandria database", "space_group": "P1", "cell": {"a": 5.244, "b": 5.359, "c": 6.979, "alpha": 83.48, "beta": 80.32, "gamma": 80.8}, "sites": [["Rb", "1a", 0, 0, 0], ["Tl", "1a", 0.1912, 0.3911, 0.4446], ["S", "1a", 0.5032, 0.763, 0.6227], ["S", "1a", 0.5219, 0.4618, 0.8401], ["S", "1a", 0.5604, 0.5861, 0.1026], ["S", "1a", 0.8658, 0.875, 0.53]]}}, "notes_on_the_results": {"notes": ["Through its 4 S, Tl shares corners with 2 Tl (Tl–S–Tl 112°). That count leaves out Rb.", "The relaxed crystal is itself among the listed phases, one from Alexandria.", "No moments survive from a start with parallel spins.", "The band gap is indirect, from a point near k = (0.18, 0.06, −0.02) to a point near k = (0.3, 0.02, 0.39). The least direct gap lies at a point near k = (0.33, 0.05, 0.41). Here k is in the reciprocal axes of the conventional cell."]}, "run_times": {"relaxation_and_ground_state": ["The learned potential PET-MAD, first guess at the structure, which DFT may not use (6 atoms): 13 s on 4 vCPUs (Intel Xeon).", "Our DFT code, r²SCAN+rVV10 single point, 3 runs (6 atoms): from 8 s (60 k-points, spin-polarised) to 20 s (252 k-points) on 4 vCPUs, summing to 38 s.", "Our DFT code, r²SCAN+rVV10 relaxation (6 atoms, 60 k-points, 9 steps): 24 s on 4 vCPUs (AMD EPYC).", "Our DFT code, r²SCAN+rVV10 single point with band energies, 2 runs (6 atoms, 60 k-points): 7 s (bands at 60 k-points) and 23 s (bands at 196 k-points) on 4 vCPUs.", "Our DFT code, r²SCAN+rVV10 single point with band energies (6 atoms, 60 k-points, bands at 104 k-points): 3 s on one H100 GPU.", "Our DFT code, r²SCAN+rVV10+SOC single point with band energies (6 atoms, 45 k-points, bands at 14 k-points): 10 s on 16 vCPUs (AMD EPYC).", "Our DFT code, r²SCAN+rVV10+SOC single point with band energies (6 atoms, 45 k-points, with a search for the band edges over many further k-points): 16 s on 4 vCPUs (Intel Xeon 6975P-C).", "Together these used 11 vCPU-minutes and 3 s of an H100."]}}